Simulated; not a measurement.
{"formula": "NaYb(BH4)4", "space_group": "C2/c", "property": "orbital make-up of the electronic states", "method": {"name": "r²SCAN, with Löwdin's projections of the states", "program": "our DFT code", "known_error": "In our tests on 61 crystals, our DFT code and VASP agreed within 0.05 eV on a centre and 1 point on a share nine times in ten, but another choice of orbitals often changes a share by 10 to 60% of itself, and typically moves a centre by 0.1 eV, or by 0.3 for an early metal's d and 0.7 for a metal's p."}, "notes": ["Our DFT code projects the states on free atoms' orbitals, made orthogonal by Löwdin's method, and our own script averages over energy, so counts and shares are approximate.", "A shell's centre is the mean energy of the middle 80% of its filled states, over all its element's atoms, and its marks are the means around their 10% and 90% points. Its count includes its share of the bonds, so a formally empty shell has one too.", "Energies are from the valence-band top, and states are counted down to −12 eV, or −17 for Yb 5d and B 2p. A shell may have gaps between its marks, so its centre is a mean and needn't be a level. Weight in a distant band can pull a mark far out, and the centre too.", "The shares of the highest filled and the lowest empty state are means over any states that are degenerate with them. Those within 0.3 eV can differ, since a flatter band nearby can outweigh that state.", "The rest of the states lies in shells that aren't named, such as most elements' outer s, or in no orbital, as between the atoms. Most metals' empty p shells aren't projected on, so their neighbours' counts and shares take in part of that weight.", "The d shell of Yb is wide enough to take in part of the neighbours' states, so its weight in the filled states can be too high.", "These states are calculated without spin–orbit coupling, which would split Yb 4f.", "The remaining notes are on the crystal's structure and ground state.", "r²SCAN binds trivalent Yb too weakly, by about 0.6 eV for each Yb atom beyond its usual error, and divalent YbCl₂ by 0.4, in our tests against measurement. It also puts Yb's filled 4f levels too high, which narrows the gap of a compound of divalent Yb or closes it.", "Beside the open 4f shell of trivalent Ce, Eu or Yb, the gap in r²SCAN usually opens at the 4f levels, and was 4 to 8 times too narrow in our tests on five oxides.", "With spin–orbit coupling a gap in r²SCAN is usually too narrow, so it needn't be nearer the real one than the gap without.", "r²SCAN can choose the wrong magnetic order, or give one to a crystal that really has none."], "caution": "The crystal's structure or ground state is in some doubt; see the notes after the results.", "structure": {"cell": {"a": 8.362, "b": 11.994, "c": 8.875, "beta": 90.49}, "sites": [["Na", "4a", 0, 0, 0], ["Yb", "4e", 0, 0.3521, 0.25], ["B", "8f", 0.0174, 0.2338, 0.4697], ["B", "8f", 0.2381, 0.4677, 0.2382], ["H", "8f", 0.011, 0.332, 0.9987], ["H", "8f", 0.0349, 0.1801, 0.5824], ["H", "8f", 0.0934, 0.2013, 0.1117], ["H", "8f", 0.1304, 0.494, 0.6585], ["H", "8f", 0.1397, 0.2342, 0.3928], ["H", "8f", 0.1421, 0.0226, 0.2697], ["H", "8f", 0.1881, 0.464, 0.3683], ["H", "8f", 0.2394, 0.1298, 0.8006]], "relaxed_in": "r²SCAN", "starting_structure": "a measured one from the Crystallography Open Database"}, "values": {"filled_shells": {"Yb 5d": {"electrons_per_atom": 1.8, "centre_eV": -2.7, "lower_mark_eV": -6.7, "upper_mark_eV": -1.2}, "Yb 4f": {"electrons_per_atom": 13.1, "centre_eV": -1.36, "lower_mark_eV": -2.2, "upper_mark_eV": -0.3}, "B 2p": {"electrons_per_atom": 2.7, "centre_eV": -1.49, "lower_mark_eV": -2.3, "upper_mark_eV": -0.6}, "H 1s": {"electrons_per_atom": 0.9, "centre_eV": -2.63, "lower_mark_eV": -6.9, "upper_mark_eV": -0.7}}, "shares_within_0.3_eV_of_the_valence_band_top_percent": {"Yb 4f": 61, "H 1s": 19, "B 2p": 19, "the rest": 1}, "shares_within_0.3_eV_of_the_conduction_band_bottom_percent": {"Yb 4f": 88, "B 2p": 6, "H 1s": 6}, "shares_of_the_highest_filled_state_percent": {"Yb 4f": 47, "H 1s": 27, "B 2p": 25, "the rest": 1}, "shares_of_the_lowest_empty_state_percent": {"Yb 4f": 89, "B 2p": 6, "H 1s": 5}, "other_spins_edge_below_the_valence_band_top_eV": 0.31, "other_spins_edge_above_the_conduction_band_bottom_eV": 5.2, "top_and_bottom_have_opposite_spins": false}, "ground_state": {"method": "r²SCAN", "program": "our DFT code", "energy_above_hull_meV_per_atom": 36, "magnetic_order": "ferromagnetic", "kind_of_order_is_decided_in_this_method": false}, "notes_on_the_results": {"notes": ["The remaining notes are on the crystal's structure and ground state.", "The crystal's relaxation began in space group Cmcm with 44 atoms in the primitive cell, and didn't keep that symmetry.", "The magnetic order is undecided, since the lowest states are too close to rank with confidence.", "The gap depends on the order: in r²SCAN and on the same k-points, another state, with opposed spins and no net moment, has a gap that is 0.07 eV wider."]}, "run_times": {"this_property": ["Our DFT code, r²SCAN single point with density of states (88 atoms, 45 k-points, 200-point k-mesh for the density of states, spin-polarised): 9.2 min on 16 vCPUs (AMD EPYC)."]}}